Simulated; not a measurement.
{"formula": "CaMgSiO4", "space_group": "Pnma", "property": "the elastic constants, and the bulk, shear and Young's moduli", "method": {"name": "small strains, starting from the crystal as relaxed in PBE+D3", "program": "our DFT code", "run_in": "PBE+D3", "as_run": ["Our DFT code strained the relaxed crystal, in PBE+D3."], "in_general": "The cell is strained slightly along each independent direction, its atoms are relaxed, and the elastic constants are read from the stresses, in the ground state's own method and magnetic order. The moduli are Hill's means for a dense polycrystal at 0 K. They say how a perfect crystal gives at first, and nothing of when it yields or breaks. Our DFT code, VASP or ABINIT gives the forces and stresses, and our own scripts fit the constants to them. Outside our DFT code they also relax the atoms, and they correct VASP's stress for its cutoff."}, "notes": ["Our DFT code strained the relaxed crystal, in PBE+D3."], "values": {"bulk_modulus_in_GPa": 106, "shear_modulus_in_GPa": 56, "Young's_modulus_in_GPa": 143}, "structure": {"cell": {"a": 11.083, "b": 6.373, "c": 4.831}, "sites": [["Ca", "4c", 0.2235, 0.25, 0.4777], ["Mg", "4a", 0, 0, 0], ["Si", "4c", 0.419, 0.25, 0.9113], ["O", "4c", 0.0526, 0.25, 0.7479], ["O", "4c", 0.4226, 0.25, 0.2482], ["O", "8d", 0.1478, 0.5437, 0.2718]], "relaxed_in": "PBE+D3", "starting_structure": "a measured one from the Crystallography Open Database"}, "notes_on_the_results": {"notes": ["Elastic constants in GPa (atoms relaxed under strains of about 1%, x along a and y in the plane of a and b): C₁₁ = 148, C₁₂ = 76.8, C₁₃ = 59.2, C₂₂ = 180, C₂₃ = 70.9, C₃₃ = 221, C₄₄ = 60.6, C₅₅ = 60.8, C₆₆ = 49.0.", "A polycrystal, by Hill's mean: bulk modulus 106 GPa, shear modulus 56.0 GPa, Young's modulus 143 GPa, Poisson's ratio 0.28."]}, "run_times": {"this_calculation": ["Our DFT code, PBE+D3 relaxation in a fixed cell for the elastic constants, 7 runs (28 atoms, 60 k-points): from 9 s to 54 s (both of those: 4 steps) on 16 vCPUs, summing to 2.2 min."]}}